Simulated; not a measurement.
{"formula": "Ba3CaY3Te8", "space_group": "R-3m", "property": "orbital make-up of the electronic states", "method": {"name": "r²SCAN+rVV10, with Löwdin's projections of the states", "program": "our DFT code", "known_error": "In our tests on 61 crystals, our DFT code and VASP agreed within 0.05 eV on a centre and 1 point on a share nine times in ten, but another choice of orbitals often changes a share by 10 to 60% of itself, and typically moves a centre by 0.1 eV, or by 0.3 for an early metal's d and 0.7 for a metal's p."}, "notes": ["Our DFT code projects the states on free atoms' orbitals, made orthogonal by Löwdin's method, and our own script averages over energy, so counts and shares are approximate.", "A shell's centre is the mean energy of the middle 80% of its filled states, over all its element's atoms, and its marks are the means around their 10% and 90% points. Its count includes its share of the bonds, so a formally empty shell has one too.", "Energies are from the Fermi level, and states are counted down to −17 eV. A shell may have gaps between its marks, so its centre is a mean and needn't be a level. Weight in a distant band can pull a mark far out, and the centre too.", "Densities of states are of both spins, and are converged to about 5%, except beside narrow peaks and in dips. Those at the Fermi level are averaged over about 0.1 eV, so beside a steep edge they take in its tail.", "The rest of the states lies in shells that aren't named, such as most elements' outer s, or in no orbital, as between the atoms. Most metals' empty p shells aren't projected on, so their neighbours' counts and shares take in part of that weight.", "The empty d shells of Ba and Ca are projected on for the shares, and not for the counts.", "The d shells of Ba, Ca and Y are wide enough to take in part of the neighbours' states, so their weight in the filled states and at the Fermi level can be too high.", "These states are calculated without spin–orbit coupling, which would split Ba 5p and Te 5p."], "values": {"filled_shells": {"Ba 5p": {"electrons_per_atom": 6.0, "centre_eV": -14.58, "lower_mark_eV": -14.8, "upper_mark_eV": -13.9}, "Y 4d": {"electrons_per_atom": 1.9, "centre_eV": null, "lower_mark_eV": null, "upper_mark_eV": -1.3}, "Te 5s": {"electrons_per_atom": 1.8, "centre_eV": -11.62, "lower_mark_eV": -12.5, "upper_mark_eV": -11.3}, "Te 5p": {"electrons_per_atom": 5.0, "centre_eV": -3.27, "lower_mark_eV": -4.5, "upper_mark_eV": -2.1}}, "states_at_the_fermi_level_per_eV_per_atom": 0.23, "mean_states_per_eV_per_atom_in_ranges_from_the_fermi_level": {"−1.5 to 0 eV": 0.044, "−0.3 to 0 eV": 0.19, "0 to 0.3 eV": 0.29, "0 to 1.5 eV": 0.46}, "shares_at_the_fermi_level_percent": {"Y 4d": 50, "Ba 5d": 37, "Te 5p": 6, "Ca 3d": 2, "the rest": 5}, "states_at_the_fermi_level_per_eV_per_atom_of_its_element": {"Ba 5d": 0.43, "Ca 3d": 0.059, "Y 4d": 0.59, "Te 5s": 0.001, "Te 5p": 0.026}}, "structure": {"cell": {"a": 9.013, "c": 23.566}, "sites": [["Ba", "9d", 0.5, 0, 0.5], ["Ca", "3a", 0, 0, 0], ["Y", "9e", 0.5, 0, 0], ["Te", "6c", 0, 0, 0.2609], ["Te", "18h", 0.1609, 0.8391, 0.5931]], "relaxed_in": "r²SCAN+rVV10", "starting_structure": "a calculated one from the Alexandria database"}, "ground_state": {"method": "r²SCAN+rVV10", "program": "our DFT code", "energy_above_hull_meV_per_atom": 50, "magnetic_order": "none"}, "notes_on_the_results": {"notes": ["Part of Y 4d lies far down, among the s bands, which pull its lower mark down to −9.7 eV, and can pull its centre too, which comes out at −3.81 eV, so neither is given as a value.", "Within 1.5 eV of the Fermi level the density of states, per eV and atom and averaged over about 0.1 eV, is highest (0.97) at the upper end of that range. Unaveraged, it is under 0.002, as in a gap or a very light band, from about −1.60 to −0.55 eV.", "The remaining notes are on the crystal's structure and ground state.", "The ground state's Fermi level lies about 0.5 eV above a gap of about 1.0 eV, with 1 electron between them for every 15 atoms."]}, "run_times": {"this_property": ["Our DFT code, r²SCAN+rVV10 single point with density of states, 2 runs (15 atoms, 5×5×5 k-mesh, 9×9×9 k-mesh for the density of states): 32 to 42 s each on 16 vCPUs (AMD EPYC).", "Of these, the runs added for the analysis of the shells (methods run: r²SCAN+rVV10) used 8.5 vCPU-minutes.", "Of these, the runs added for the analysis of the Fermi level (methods run: r²SCAN+rVV10) used 11 vCPU-minutes.", "A calculation may also rest on runs that weren't added for it."]}}